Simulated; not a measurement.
{"formula": "Sc3PtGa5", "space_group": "P-62m", "property": "phonon-limited electrical resistivity", "method": {"name": "Harmonic phonons and their coupling to the electrons by linear response in PBEsol, with spin–orbit coupling, and then the Boltzmann equation, whose result our own script scales to the converged plasma energy", "program": "dft", "known_error": "In our tests on 16 heavy metals it gave 0.6 to 1.3 times the measured resistivities, and typically 0.85 times."}, "notes": ["The mesh of phonons stands for a supercell 12 Å wide. The electrons' smearing of 0.4 eV, with which the phonons were calculated, can hide a weak charge-density wave. For the sums over the Fermi surface, the phonons and their coupling were interpolated onto a much denser mesh.", "The resistivity that is given without an axis is the inverse of the conductivity's mean over directions, the mean free path is a mean too, and the plasma energy a root mean square.", "In our tests on 19 superconductors, which were without spin–orbit coupling, λ in PBEsol missed the value inferred from experiment by a factor of 1.4 on average.", "It's in PBEsol since we don't run r²SCAN's linear response with spin–orbit coupling."], "caution": "Some of these results are doubtful; see the notes after them.", "values": {"resistivity_300K_microohm_cm": 28, "resistivity_by_axis_300K_microohm_cm": {"a": 33, "c": 21}, "resistivity_rise_300K_percent_per_K": 0.37, "resistivity_77K_microohm_cm": 3.6, "resistivity_of_8nm_wire_along_best_of_three_axes_300K_microohm_cm": 39, "current_weighted_mean_free_path_300K_nm": 12, "drude_lifetime_300K_fs": 26, "electronic_thermal_conductivity_by_wiedemann_franz_300K_W_per_m_K": 26, "plasma_energy_eV": 2.6, "plasma_energy_by_axis_eV": {"a": 2.4, "c": 2.9}, "root_mean_square_fermi_speed_1e6_m_per_s": 0.42, "states_of_both_spins_at_fermi_level_per_eV_per_atom": 0.25, "electron_phonon_coupling_lambda": 0.16, "transport_electron_phonon_coupling": 0.17, "phonon_energy_below_which_half_of_the_transport_coupling_lies_meV": 22, "phonon_energy_below_which_half_of_the_resistivity_at_77K_lies_meV": 17}, "structure": {"cell": {"a": 6.653, "c": 4.086}, "sites": [["Sc", "3f", 0.4199, 0, 0], ["Pt", "1a", 0, 0, 0], ["Ga", "2d", "1/3", "2/3", 0.5], ["Ga", "3g", 0.7529, 0, 0.5]], "relaxed_in": "r²SCAN", "starting_structure": "a guess, made by putting other elements into another crystal's structure, and relaxing or resizing it with learned potentials"}, "ground_state": {"method": "r²SCAN", "program": "dft", "energy_above_hull_meV_per_atom": 0, "magnetic_order": "none"}, "notes_on_the_results": {"notes": ["The values aren't for the structure given, but for the one to which it relaxes again in PBEsol without spin–orbit coupling, where its volume is 1.9% smaller.", "In μΩ cm, the resistivity is 1207 times the transport coupling, λ_tr, over the square of the plasma energy in eV, times 0.94 for how fully 300 K excites the phonons, and times 0.99 for the rest: the current favours the states that scatter least, and the bands change within kT of the Fermi level. The rise with temperature and the value at 77 K are by Ziman's formula, which at 77 K lay 10 to 80% above the full Boltzmann equation in our tests.", "The wire is a square one along c, the best of three directions at right angles, whose walls scatter every electron diffusely. Wires in other directions may differ: in our two tests on cubic metals, they gave up to 7% more in NiAl, and about twice as much in ReO₃.", "The mean free path isn't scaled to the converged plasma energy, and its convergence with the mesh for the Fermi surface wasn't checked. With an eighth of the points on the mesh for the Fermi surface, the resistivity comes out 1% higher, and changes by up to 3% along single directions, and the wire's differs by 2%. The full mesh's density of states is within 3% of the converged one. The phonons' own mesh wasn't refined. At q = (0, 0, 0.5) and q = (0.5, 0, 0.5) in the reciprocal axes of the cell that is given, where a distortion would double the primitive cell, the phonons are merely interpolated, so an instability there could be missed."]}, "run_times": {"this_property": ["PBEsol single point, 2 runs (9 atoms): 8 s (96 k-points) and 20 s (768 k-points) on 4 vCPUs (Intel Xeon).", "PBEsol relaxation (9 atoms, 324 k-points, 6 steps): 27 s on 4 vCPUs (Intel Xeon).", "PBEsol+SOC DFPT electron–phonon coupling with its ground state, Boltzmann resistivity and Eliashberg equations (9 atoms, 324 k-points, 12-point q-mesh, 6,144-point fine k- and q-mesh): 42 min on 60 vCPUs (Intel Xeon).", "Together these used 42 vCPU-hours."]}}